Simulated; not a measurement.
{"formula": "CaV4O4(PO4)4", "space_group": "P-1", "property": "orbital make-up of the electronic states", "method": {"name": "r²SCAN+U (U = 1 eV on V), with Löwdin's projections of the states", "program": "our DFT code", "known_error": "In our tests on eleven compounds of Cr to Ni, VASP's U, which acts on other orbitals than our DFT code's, gave the d states 1 to 9 points more of the valence edge, in one made the lowest empty state another band's, and moved the d states' centre up by up to 0.4 eV and the anion's p down by up to 0.6 in the five where those were compared, while another choice of orbitals often changes a share by 10 to 60% of itself."}, "notes": ["Our DFT code projects the states on free atoms' orbitals, made orthogonal by Löwdin's method, and our own script averages over energy, so counts and shares are approximate.", "A shell's centre is the mean energy of the middle 80% of its filled states, over all its element's atoms, and its marks are the means around their 10% and 90% points. Its count includes its share of the bonds, so a formally empty shell has one too.", "What a shell has below the lowest energy that is counted, as in the 2s bands of N, O and F, is left out, so its count can be short.", "Energies are from the valence-band top, and states are counted down to −12 eV. A shell may have gaps between its marks, so its centre is a mean and needn't be a level. Weight in a distant band can pull a mark far out, and the centre too.", "The U lowers the filled states of the shell that it acts on and raises the empty ones, so these figures depend on its size.", "The shares of the highest filled and the lowest empty state are means over any states that are degenerate with them. Those within 0.3 eV can differ, since a flatter band nearby can outweigh that state.", "The rest of the states lies in shells that aren't named, such as most elements' outer s, or in no orbital, as between the atoms. Most metals' empty p shells aren't projected on, so their neighbours' counts and shares take in part of that weight.", "The empty d shell of Ca is projected on for the shares, and not for the counts.", "The d shell of Ca is wide enough to take in part of the neighbours' states, so its weight in the filled states can be too high.", "The remaining notes are on the crystal's structure and ground state.", "r²SCAN+U can choose the wrong magnetic order, or give one to a crystal that really has none.", "A U can give moments to a compound with one d electron that really has none, as it does the metal SrVO₃, and VO₂, whose ions really pair."], "caution": "The crystal's structure or ground state is in some doubt; see the notes after the results.", "values": {"filled_shells": {"V 3d": {"electrons_per_atom": 2.9, "centre_eV": -3.94, "lower_mark_eV": -7.0, "upper_mark_eV": -0.7}, "P 3p": {"electrons_per_atom": 1.0, "centre_eV": -5.93, "lower_mark_eV": -7.1, "upper_mark_eV": -2.9}, "O 2p": {"electrons_per_atom": 4.9, "centre_eV": -3.53, "lower_mark_eV": -7.0, "upper_mark_eV": -1.2}}, "shares_within_0.3_eV_of_the_valence_band_top_percent": {"V 3d": 62, "O 2p": 35, "the rest": 2}, "shares_within_0.3_eV_of_the_conduction_band_bottom_percent": {"V 3d": 78, "O 2p": 18, "P 3p": 2, "the rest": 3}, "shares_of_the_highest_filled_state_percent": {"V 3d": 61, "O 2p": 37, "the rest": 2}, "shares_of_the_lowest_empty_state_percent": {"V 3d": 81, "O 2p": 14, "P 3p": 2, "the rest": 3}, "other_spins_edge_below_the_valence_band_top_eV": 0.73, "other_spins_edge_above_the_conduction_band_bottom_eV": 0.12, "top_and_bottom_have_opposite_spins": false}, "structure": {"cell": {"a": 5.326, "b": 7.23, "c": 10.143, "alpha": 98.91, "beta": 104.55, "gamma": 111.43}, "sites": [["Ca", "1a", 0, 0, 0], ["V", "1d", 0.5, 0, 0], ["V", "1h", 0.5, 0.5, 0.5], ["V", "2i", 0.2788, 0.7515, 0.2618], ["P", "2i", 0.0527, 0.9348, 0.6816], ["P", "2i", 0.4048, 0.5439, 0.8061], ["O", "2i", 0.108, 0.4355, 0.8219], ["O", "2i", 0.143, 0.8968, 0.8283], ["O", "2i", 0.1457, 0.276, 0.4272], ["O", "2i", 0.1332, 0.9442, 0.3191], ["O", "2i", 0.298, 0.864, 0.0975], ["O", "2i", 0.318, 0.0392, 0.6438], ["O", "2i", 0.3315, 0.6575, 0.4003], ["O", "2i", 0.3853, 0.5827, 0.6606], ["O", "2i", 0.4184, 0.5822, 0.1642], ["O", "2i", 0.4408, 0.2515, 0.0765]], "relaxed_in": "r²SCAN+U (U = 1 eV on V)", "starting_structure": "a calculated one from the Materials Project"}, "ground_state": {"method": "r²SCAN+U", "program": "our DFT code", "energy_above_hull_meV_per_atom": 115, "magnetic_order": "ferromagnetic", "kind_of_order_is_decided_in_this_method": false}, "notes_on_the_results": {"notes": ["The remaining notes are on the crystal's structure and ground state.", "The magnetic order is undecided, since the lowest states are too close to rank with confidence.", "The gap depends on the order: in r²SCAN+U and on the same k-points, another state, with opposed spins and no net moment, has a gap that is 0.09 eV wider.", "The electrons with a U may settle in several states, and this is the lowest that a search found in this cell."]}, "run_times": {"this_property": ["Our DFT code, r²SCAN+U single point with density of states, 2 runs (29 atoms, 90 k-points, 648-point k-mesh for the density of states, spin-polarised): 5.0 to 5.7 min each on 16 vCPUs (Intel Xeon).", "Of these, the runs added for the analysis of the shells (methods run: r²SCAN+U) used 79 vCPU-minutes.", "Of these, the runs added for the analysis of the band edges (methods run: r²SCAN+U) used 91 vCPU-minutes.", "A calculation may also rest on runs that weren't added for it."]}}